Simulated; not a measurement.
{"formula": "RaPb2Br6", "space_group": "P-31m", "property": "refractive index and optical absorption", "method": {"name": "r²SCAN+rVV10 by independent particles, moved to HSE06's gap, without excitons, local fields, phonons or spin–orbit coupling", "program": "dft", "known_error": "In our tests on 54 crystals with direct gaps over 1.2 eV, it missed the refractive index measured below the gap by 3% on average, while Abbe numbers were about a quarter too high, and absorption near the edge was often only half the measured."}, "notes": ["If p, d or f levels of Pb form a band edge, spin–orbit coupling mixes them, which can brighten a weak or forbidden transition, though not one that parity forbids, and can shrink the spread between polarisations.", "The onsets share the error of HSE06's gap. In our tests on 56 compounds of Tl, Pb or Bi, HSE06 without spin–orbit coupling missed the measured gap by 0.5 eV on average, and was usually too wide.", "If this is a halide perovskite, its gap with the coupling is far too narrow: in our tests by 0.5 eV with germanium, and in static cubic cells by 1.1 to 2.1 with tin and 1.5 with lead.", "The remaining notes are on the crystal's structure and ground state.", "Nearly all the compounds of Ra from which the hull is built are copies of like elements' compounds, so a missing competing phase is likelier than usual.", "Without spin–orbit coupling, the gap in r²SCAN+rVV10 of a halide of Tl or Pb is typically about 10% too narrow.", "With spin–orbit coupling a gap in r²SCAN+rVV10 is usually too narrow, so it needn't be nearer the real one than the gap without."], "caution": "Some of these results are doubtful; see the notes after them.", "structure": {"cell": {"a": 7.696, "c": 7.024}, "sites": [["Ra", "1a", 0, 0, 0], ["Pb", "2d", "1/3", "2/3", 0.5], ["Br", "6k", 0.3619, 0, 0.2515]], "relaxed_in": "r²SCAN+rVV10", "starting_structure": "a guess, made by putting other elements into another crystal's structure, with its cell estimated from like compounds, by learned potentials and a fit to DFT's volumes"}, "values": {"refractive_index_at_long_wavelengths": 1.97, "electronic_permittivity": 3.9, "refractive_index_at_589_nm": 2.05, "refractive_index_at_589_nm_by_polarisation": {"across c": 2.05, "along c": 2.04}, "birefringence_at_long_wavelengths": 0.015, "birefringence_at_589_nm": 0.018, "abbe_number": 18, "onset_of_direct_absorption_at_1_per_μm_eV": 4.38, "onset_above_band_gap_eV": 0.32, "onset_of_direct_absorption_at_10_per_μm_eV": 4.7, "direct_absorption_at_589_nm_per_μm": 0, "efficiency_of_an_ideal_solar_cell_0.5_μm_thick_by_direct_absorption_percent": 0.0}, "ground_state": {"method": "r²SCAN+rVV10", "program": "dft", "energy_above_hull_meV_per_atom": 79, "magnetic_order": "none"}, "notes_on_the_results": {"notes": ["Every transition is moved up by 0.44 eV, which makes the least direct gap 4.06 eV, as in HSE06. That is also its band gap.", "The transition across r²SCAN+rVV10's least direct gap, at A, is forbidden or nearly so: its Kane energy 2|p|²/m is under 0.01 eV. The first transition at that point whose mean Kane energy is 1 eV or more lies 0.16 eV higher.", "Direct absorption that is under 1 per μm, but can still matter in a thick piece, begins at the least direct gap of 4.06 eV.", "Some polarisation reaches 1 per μm at 4.25 eV, and at 4.61 eV all of them do, a spread of 0.36 eV. By axis, it is first reached at 4.61 eV across c and 4.25 eV along c.", "Up to 11 eV, the mean ε₂, smoothed by 0.1 eV, has peaks of 11 at 5.7 eV and 3.8 at 10.0 eV.", "Spin–orbit coupling, which is left out, narrows the least direct gap by 0.65 eV, and may move the onsets by as much."]}, "run_times": {"this_property": ["HSE06 single point with band energies (9 atoms, 3×3×3 k-mesh, bands at 4 k-points): 26 s on 16 vCPUs (Intel Xeon).", "r²SCAN+rVV10 single point with independent-particle optics, 2 runs (9 atoms, 4×4×4 k-mesh): 47 s (1 k-point for the optics, 33 empty bands) and 12 min (66 empty bands, k·p interpolation between the k-points) on 4 vCPUs (Intel Xeon).", "Together these used 57 vCPU-minutes."]}}